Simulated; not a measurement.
{"pair": "Li–Nb", "atomic_numbers": [3, 41], "series": ["Short-range repulsion between Li and another atom", "Short-range repulsion between Nb and another atom"], "about": "The energy of two neutral atoms as they're pushed together, over that of the separate atoms in the same method. It sets how an ion scatters and slows in plasma etching, sputtering and implantation. Each value is that of the lowest electronic state found with the nuclei at rest. A real collision can be too fast to stay in that state, and can eject electrons, and in a solid the neighbours change the last few eV.", "method": "All-electron calculations in PySCF, spin-unrestricted, with scalar relativity (spin-free X2C), Gaussian nuclei, density fitting and no spin–orbit coupling. The basis is Dyall's uncontracted all-electron triple-zeta one, to which we added even-tempered diffuse functions, and d and f functions in its gaps. It has no counterpoise correction. Of the functionals, r²SCAN is the main one, and only ωB97M-V has a term for dispersion.", "search": "At each distance r²SCAN searched the spins and the numbers of filled σ, π, δ and φ orbitals, in the like double-zeta basis, with real orbitals and the symmetry C2v. It moved one electron at a time, tried the neighbouring distances' configurations and orbitals, and tried opposite spins on the two atoms. The other methods ranked up to twelve of its configurations within 2 eV of its lowest, in that basis. Its own lowest few and each of theirs were then run in the triple-zeta basis, where each method gives its lowest. They all start from r²SCAN's orbitals, so they can miss a state that it puts higher or lacks, as where Hartree–Fock would part the two spins further, or slide into another of the same symmetry. No solution's stability was tested, so one may be a saddle point, and too high. For each free atom, up to eight within 2 eV were run in every method. A d-block atom was also run from every high-spin filling of its s and d orbitals, and of their hybrids. Under about 100 eV, Hartree–Fock then made a like search of its own for the pair, and gives the lower of its two results. MP2 and CCSD(T) weren't run on that search's states.", "correlated_methods": "CCSD(T) is unrestricted MP2 in the triple-zeta basis, plus the difference between CCSD(T) and MP2 in the double-zeta one, without its highest empty orbitals. For the pair it's the lowest over the configurations that are lowest in r²SCAN, ωB97M-V or MP2. A run with an amplitude over 0.6 has broken down, and isn't counted, for the pair or for an atom. CCSD(T) also needs the same Hartree–Fock determinant in both bases. So under 100 eV it isn't given where a jump in the difference between their MP2 correlation energies suggests otherwise, as at about 0.2% of points. MP2 and CCSD(T) correlate the outer 34 of the 44 electrons, and are given only at distances where a gap still lies between those and the rest. In MP2 tests of four heavy pairs that freeze shallow shells, that raised the repulsion by up to 4% at 20 to 110 eV, and by up to 16% at a few eV.", "formulas": "ZBL, Kr–C and Molière aren't calculations of this pair. They're the general screened Coulomb formulas that simulators of sputtering and implantation use, with the last two on Firsov's screening length, as in SDTrimSP's manual (Mutzke et al., report IPP 2019-02).", "numerical_checks": "A sample of 89 pairs was searched again, about twice as widely. Atoms with open d shells are the hardest to search, and there is one such atom in 39 of those pairs, and two in 14. Of the sample's 1845 distances, the second search was over 0.05 eV lower at 5 (at worst by 0.08 eV, for Mg–La at 2.2 Å, or 4% of its energy of 2.11 eV), and the first at 4 (at worst by 0.12 eV, for Br–Zr at 2 Å, or 7.1% of its energy of -1.67 eV). At 24 test geometries of 12 pairs, a much finer grid, exact integrals on the same density, and dropping fewer nearly dependent functions each moved r²SCAN's repulsion by at most 0.004 eV, and at most 0.7%.", "lab_check": "This sort of pair hasn't been checked against measurements, which we have only for pairs of noble gases. Pairs of noble gases missed our check against 26 curves of 14 pairs, which were fitted to the scattering of fast beams between 1954 and 1974, and mostly come from one review (Leonas, Sov. Phys. Usp. 15, 266 (1973)). At the middles of those curves, from 0.4 to 78 eV, r²SCAN's closest approach is off by a mean 5.4% (the mark was 5%, the signed mean is +3.7% and the worst 13%), CCSD(T)'s by 5.4% and the ZBL formula's by 9.7%. In its changes between pairs, of a mean 0.61 Å, r²SCAN is off by 21% (the mark was a third), with the right sign in 219 of the 222 over 0.1 Å.", "doubts": ["Some of these results are doubtful; see the notes after them."], "free_atoms_in_r²SCAN": {"Li": {"spin": 1, "highest_filled_level_eV": -3.26}, "Nb": {"spin": 5, "highest_filled_level_eV": -3.63}}, "energies_eV": [{"distance_Å": 0.1, "r²SCAN": 8467.5, "LDA": 8463.4, "PBE0": 8466.2, "ωB97M-V": 8467.0, "Hartree–Fock": 8470.8, "MP2": 8466.6, "CCSD(T)": 8466.9, "ZBL": 8670.9, "Kr–C": 8636.6, "Molière": 8251.2}, {"distance_Å": 0.125, "r²SCAN": 5851.2, "LDA": 5847.3, "PBE0": 5850.0, "ωB97M-V": 5850.6, "Hartree–Fock": 5854.2, "MP2": 5850.1, "CCSD(T)": 5850.4, "ZBL": 6024.8, "Kr–C": 5980.5, "Molière": 5724.2}, {"distance_Å": 0.15, "r²SCAN": 4232.8, "LDA": 4229.3, "PBE0": 4231.8, "ωB97M-V": 4232.2, "Hartree–Fock": 4235.7, "MP2": 4231.6, "CCSD(T)": 4231.8, "ZBL": 4394.1, "Kr–C": 4355.8, "Molière": 4175.5}, {"distance_Å": 0.2, "r²SCAN": 2461.4, "LDA": 2457.9, "PBE0": 2460.6, "ωB97M-V": 2460.7, "Hartree–Fock": 2464.5, "MP2": 2460.2, "CCSD(T)": 2460.5, "ZBL": 2566.8, "Kr–C": 2551.9, "Molière": 2459.7}, {"distance_Å": 0.25, "r²SCAN": 1594.4, "LDA": 1590.3, "PBE0": 1593.7, "ωB97M-V": 1593.9, "Hartree–Fock": 1598.5, "MP2": 1593.5, "CCSD(T)": 1594.1, "ZBL": 1626.1, "Kr–C": 1629.4, "Molière": 1590.0}, {"distance_Å": 0.3, "r²SCAN": 1102.1, "LDA": 1097.6, "PBE0": 1101.5, "ωB97M-V": 1101.7, "Hartree–Fock": 1107.2, "MP2": 1101.7, "CCSD(T)": 1102.1, "ZBL": 1087.4, "Kr–C": 1100.1, "Molière": 1095.1}, {"distance_Å": 0.35, "r²SCAN": 780.8, "LDA": 776.9, "PBE0": 780.3, "ωB97M-V": 780.4, "Hartree–Fock": 785.9, "MP2": 780.6, "CCSD(T)": 780.8, "ZBL": 756.6, "Kr–C": 772.3, "Molière": 789.5}, {"distance_Å": 0.4, "r²SCAN": 559.8, "LDA": 556.5, "PBE0": 559.4, "ωB97M-V": 559.3, "Hartree–Fock": 564.1, "MP2": 559.4, "CCSD(T)": 559.5, "ZBL": 542.9, "Kr–C": 558.3, "Molière": 588.6}, {"distance_Å": 0.45, "r²SCAN": 407.3, "LDA": 404.4, "PBE0": 406.9, "ωB97M-V": 406.6, "Hartree–Fock": 411.0, "MP2": 406.5, "CCSD(T)": 406.4, "ZBL": 399.4, "Kr–C": 413.1, "Molière": 449.9}, {"distance_Å": 0.5, "r²SCAN": 301.5, "LDA": 298.4, "PBE0": 301.0, "ωB97M-V": 300.4, "Hartree–Fock": 304.8, "MP2": 300.3, "CCSD(T)": 300.3, "ZBL": 300.0, "Kr–C": 311.4, "Molière": 350.5}, {"distance_Å": 0.6, "r²SCAN": 174.1, "LDA": 171.1, "PBE0": 173.5, "ωB97M-V": 172.9, "Hartree–Fock": 177.0, "MP2": 172.9, "CCSD(T)": 172.8, "ZBL": 177.9, "Kr–C": 185.2, "Molière": 221.6}, {"distance_Å": 0.7, "r²SCAN": 106.8, "LDA": 103.9, "PBE0": 106.3, "ωB97M-V": 105.8, "Hartree–Fock": 109.8, "MP2": 105.8, "CCSD(T)": 105.8, "ZBL": 110.9, "Kr–C": 115.6, "Molière": 145.5}, {"distance_Å": 0.8, "r²SCAN": 68.05, "LDA": 65.22, "PBE0": 67.46, "ωB97M-V": 66.96, "Hartree–Fock": 70.91, "MP2": 67.11, "CCSD(T)": 67.07, "ZBL": 71.9, "Kr–C": 74.87, "Molière": 97.88}, {"distance_Å": 0.9, "r²SCAN": 43.92, "LDA": 41.2, "PBE0": 43.3, "ωB97M-V": 42.8, "Hartree–Fock": 46.59, "MP2": 42.99, "CCSD(T)": 42.92, "ZBL": 47.98, "Kr–C": 49.95, "Molière": 67.04}, {"distance_Å": 1.0, "r²SCAN": 28.45, "LDA": 25.87, "PBE0": 27.82, "ωB97M-V": 27.28, "Hartree–Fock": 30.89, "MP2": 27.5, "CCSD(T)": 27.4, "ZBL": 32.78, "Kr–C": 34.12, "Molière": 46.53}, {"distance_Å": 1.1, "r²SCAN": 18.56, "LDA": 16.13, "PBE0": 17.94, "ωB97M-V": 17.36, "Hartree–Fock": 20.81, "MP2": 17.61, "CCSD(T)": 17.46, "ZBL": 22.84, "Kr–C": 23.74, "Molière": 32.64}, {"distance_Å": 1.2, "r²SCAN": 12.33, "LDA": 10.05, "PBE0": 11.75, "ωB97M-V": 11.13, "Hartree–Fock": 14.46, "MP2": 11.39, "CCSD(T)": 11.19, "ZBL": 16.17, "Kr–C": 16.77, "Molière": 23.09}, {"distance_Å": 1.3, "r²SCAN": 8.422, "LDA": 6.338, "PBE0": 7.929, "ωB97M-V": 7.278, "Hartree–Fock": 10.14, "MP2": 7.554, "CCSD(T)": 7.311, "ZBL": 11.62, "Kr–C": 12.0, "Molière": 16.45}, {"distance_Å": 1.4, "r²SCAN": 5.954, "LDA": 4.115, "PBE0": 5.612, "ωB97M-V": 4.938, "Hartree–Fock": 7.169, "MP2": 5.217, "CCSD(T)": 4.928, "ZBL": 8.454, "Kr–C": 8.663, "Molière": 11.79}, {"distance_Å": 1.5, "r²SCAN": 3.919, "LDA": 2.812, "PBE0": 4.074, "ωB97M-V": 3.527, "Hartree–Fock": 5.124, "MP2": 3.797, "CCSD(T)": 3.467, "ZBL": 6.226, "Kr–C": 6.307, "Molière": 8.49}, {"distance_Å": 1.6, "r²SCAN": 2.463, "LDA": 1.909, "PBE0": 2.637, "ωB97M-V": 2.67, "Hartree–Fock": 3.668, "MP2": 2.656, "CCSD(T)": 2.555, "ZBL": 4.635, "Kr–C": 4.622, "Molière": 6.143}, {"distance_Å": 1.8, "r²SCAN": 0.699, "LDA": 0.248, "PBE0": 0.894, "ωB97M-V": 0.896, "Hartree–Fock": 1.874, "MP2": 0.921, "CCSD(T)": 0.808, "ZBL": 2.648, "Kr–C": 2.522, "Molière": 3.253}, {"distance_Å": 2.0, "r²SCAN": -0.21, "LDA": -0.61, "PBE0": -0.004, "ωB97M-V": -0.206, "Hartree–Fock": 0.942, "MP2": -0.002, "CCSD(T)": -0.313, "ZBL": 1.567, "Kr–C": 1.399, "Molière": 1.744}, {"distance_Å": 2.2, "r²SCAN": -0.66, "LDA": -1.087, "PBE0": -0.444, "ωB97M-V": -0.831, "Hartree–Fock": 0.486, "MP2": -0.439, "CCSD(T)": -0.917, "ZBL": 0.957, "Kr–C": 0.785, "Molière": 0.944}], "closest_approach": {"about": "The turning point of a head-on collision with that energy in the centre-of-mass frame, by interpolating each method's energies.", "values": [{"energy_eV": 1, "distance_Å": {"r²SCAN": 1.755, "LDA": 1.697, "PBE0": 1.783, "ωB97M-V": 1.785, "Hartree–Fock": 1.982, "MP2": 1.788, "CCSD(T)": 1.774, "ZBL": 2.182, "Kr–C": 2.116, "Molière": 2.181}, "formulas'_errors_in_%_of_r²SCAN's_distance": {"ZBL": 24.3, "Kr–C": 20.6, "Molière": 24.3}, "of_the_methods_but_Hartree–Fock": {"spread_in_%_of_r²SCAN's_distance": 5.1, "against_ZBL": "all stop the atoms closer together"}}, {"energy_eV": 3, "distance_Å": {"r²SCAN": 1.559, "LDA": 1.483, "PBE0": 1.572, "ωB97M-V": 1.561, "Hartree–Fock": 1.66, "MP2": 1.568, "CCSD(T)": 1.549, "ZBL": 1.754, "Kr–C": 1.742, "Molière": 1.826}, "formulas'_errors_in_%_of_r²SCAN's_distance": {"ZBL": 12.5, "Kr–C": 11.7, "Molière": 17.1}, "of_the_methods_but_Hartree–Fock": {"spread_in_%_of_r²SCAN's_distance": 5.7, "against_ZBL": "all stop the atoms closer together"}}, {"energy_eV": 10, "distance_Å": {"r²SCAN": 1.254, "LDA": 1.201, "PBE0": 1.24, "ωB97M-V": 1.225, "Hartree–Fock": 1.304, "MP2": 1.231, "CCSD(T)": 1.226, "ZBL": 1.347, "Kr–C": 1.356, "Molière": 1.45}, "formulas'_errors_in_%_of_r²SCAN's_distance": {"ZBL": 7.4, "Kr–C": 8.1, "Molière": 15.6}, "of_the_methods_but_Hartree–Fock": {"spread_in_%_of_r²SCAN's_distance": 4.2, "against_ZBL": "all stop the atoms closer together"}}, {"energy_eV": 30, "distance_Å": {"r²SCAN": 0.988, "LDA": 0.968, "PBE0": 0.983, "ωB97M-V": 0.979, "Hartree–Fock": 1.007, "MP2": 0.98, "CCSD(T)": 0.98, "ZBL": 1.024, "Kr–C": 1.035, "Molière": 1.124}, "formulas'_errors_in_%_of_r²SCAN's_distance": {"ZBL": 3.7, "Kr–C": 4.8, "Molière": 13.8}, "of_the_methods_but_Hartree–Fock": {"spread_in_%_of_r²SCAN's_distance": 2.0, "against_ZBL": "all stop the atoms closer together"}}, {"energy_eV": 100, "distance_Å": {"r²SCAN": 0.714, "LDA": 0.708, "PBE0": 0.713, "ωB97M-V": 0.712, "Hartree–Fock": 0.721, "MP2": 0.712, "CCSD(T)": 0.712, "ZBL": 0.723, "Kr–C": 0.733, "Molière": 0.794}, "formulas'_errors_in_%_of_r²SCAN's_distance": {"ZBL": 1.3, "Kr–C": 2.6, "Molière": 11.2}, "of_the_methods_but_Hartree–Fock": {"spread_in_%_of_r²SCAN's_distance": 0.9, "against_ZBL": "all stop the atoms closer together"}}, {"energy_eV": 300, "distance_Å": {"r²SCAN": 0.501, "LDA": 0.4991, "PBE0": 0.501, "ωB97M-V": 0.5, "Hartree–Fock": 0.503, "MP2": 0.5, "CCSD(T)": 0.5, "ZBL": 0.5, "Kr–C": 0.507, "Molière": 0.533}, "formulas'_errors_in_%_of_r²SCAN's_distance": {"ZBL": -0.2, "Kr–C": 1.2, "Molière": 6.4}, "of_the_methods_but_Hartree–Fock": {"spread_in_%_of_r²SCAN's_distance": 0.4, "against_ZBL": "they disagree on the sign"}}, {"energy_eV": 1000, "distance_Å": {"r²SCAN": 0.3138, "LDA": 0.3132, "PBE0": 0.3138, "ωB97M-V": 0.3138, "Hartree–Fock": 0.3146, "MP2": 0.3138, "CCSD(T)": 0.3138, "ZBL": 0.3111, "Kr–C": 0.313, "Molière": 0.3133}, "formulas'_errors_in_%_of_r²SCAN's_distance": {"ZBL": -0.9, "Kr–C": -0.3, "Molière": -0.2}, "of_the_methods_but_Hartree–Fock": {"spread_in_%_of_r²SCAN's_distance": 0.2, "against_ZBL": "all stop the atoms farther apart"}}, {"energy_eV": 3000, "distance_Å": {"r²SCAN": 0.1803, "LDA": 0.1802, "PBE0": 0.1803, "ωB97M-V": 0.1803, "Hartree–Fock": 0.1804, "MP2": 0.1803, "CCSD(T)": 0.1803, "ZBL": 0.1845, "Kr–C": 0.1838, "Molière": 0.18}, "formulas'_errors_in_%_of_r²SCAN's_distance": {"ZBL": 2.3, "Kr–C": 1.9, "Molière": -0.2}, "of_the_methods_but_Hartree–Fock": {"spread_in_%_of_r²SCAN's_distance": 0.1, "against_ZBL": "all stop the atoms closer together"}}]}, "momentum_transfer_cross_section": {"about": "The classical scattering integral of 1 − cos θ over the impact area, at that energy in the centre-of-mass frame, by our own quadrature. A calculated curve counts only where it's positive, so the pair's attraction is left out. The nuclear stopping is the energy that the moving atom loses to one at rest, integrated over the impact area, and so is that area times half its loss in a head-on collision. It's for the elements' mean masses, and leaves out electronic stopping.", "values": [{"energy_eV": 100, "area_Å²": {"r²SCAN": 2.0, "LDA": 1.95, "PBE0": 1.99, "ωB97M-V": 1.98, "Hartree–Fock": 2.05, "MP2": 1.98, "CCSD(T)": 1.98, "ZBL": 2.07, "Kr–C": 2.12, "Molière": 2.52}, "formulas'_errors_in_%_of_r²SCAN's_area": {"ZBL": 3.3, "Kr–C": 5.9, "Molière": 25.6}, "nuclear_stopping": {"Li on Nb": {"energy_in_the_laboratory_eV": 107, "eV_Å²": {"r²SCAN": 27.8, "ZBL": 28.7}}, "Nb on Li": {"energy_in_the_laboratory_eV": 1439, "eV_Å²": {"r²SCAN": 373.0, "ZBL": 385.0}}}}, {"energy_eV": 300, "area_Å²": {"r²SCAN": 1.03, "LDA": 1.02, "PBE0": 1.02, "ωB97M-V": 1.02, "Hartree–Fock": 1.04, "MP2": 1.02, "CCSD(T)": 1.02, "ZBL": 1.03, "Kr–C": 1.06, "Molière": 1.22}, "formulas'_errors_in_%_of_r²SCAN's_area": {"ZBL": 0.8, "Kr–C": 3.6, "Molière": 18.8}, "nuclear_stopping": {"Li on Nb": {"energy_in_the_laboratory_eV": 322, "eV_Å²": {"r²SCAN": 42.8, "ZBL": 43.2}}, "Nb on Li": {"energy_in_the_laboratory_eV": 4316, "eV_Å²": {"r²SCAN": 573.0, "ZBL": 578.0}}}}, {"energy_eV": 1000, "area_Å²": {"r²SCAN": 0.438, "LDA": 0.436, "PBE0": 0.438, "ωB97M-V": 0.438, "Hartree–Fock": 0.44, "MP2": 0.438, "CCSD(T)": 0.438, "ZBL": 0.429, "Kr–C": 0.438, "Molière": 0.46}, "formulas'_errors_in_%_of_r²SCAN's_area": {"ZBL": -2.1, "Kr–C": 0.0, "Molière": 5.0}, "nuclear_stopping": {"Li on Nb": {"energy_in_the_laboratory_eV": 1075, "eV_Å²": {"r²SCAN": 60.9, "ZBL": 59.6}}, "Nb on Li": {"energy_in_the_laboratory_eV": 14387, "eV_Å²": {"r²SCAN": 815.0, "ZBL": 798.0}}}}, {"energy_eV": 3000, "area_Å²": {"r²SCAN": 0.163, "LDA": 0.163, "PBE0": 0.163, "ωB97M-V": 0.163, "Hartree–Fock": 0.164, "MP2": 0.163, "CCSD(T)": 0.163, "ZBL": 0.166, "Kr–C": 0.166, "Molière": 0.163}, "formulas'_errors_in_%_of_r²SCAN's_area": {"ZBL": 1.6, "Kr–C": 1.9, "Molière": 0.1}, "nuclear_stopping": {"Li on Nb": {"energy_in_the_laboratory_eV": 3224, "eV_Å²": {"r²SCAN": 68.1, "ZBL": 69.2}}, "Nb on Li": {"energy_in_the_laboratory_eV": 43161, "eV_Å²": {"r²SCAN": 911.0, "ZBL": 926.0}}}}]}, "electronic_states": {"about": "In r²SCAN. The screening is the energy as a share of the bare nuclei's repulsion. The spin is the excess of electrons with one spin over those with the other, or 2S. Where S² is well over S(S + 1), the determinant mixes several spin states, and its spin needn't be the true ground state's. Other methods' spins are given where their lowest configuration's differs. A dipole is positive if the second atom's end is. The next configuration's energy is over the lowest's, and is given only where one that was run lies within 1 eV. It has to differ in its numbers of σ, π, δ or φ electrons, or of doubly filled orbitals.", "values": [{"distance_Å": 0.1, "screening": 0.478, "electrons": "19 σ, 19 π, 6 δ", "spin": 4, "S²": 6.0, "highest_filled_level_eV": -4.34, "dipole_D": 0.48, "spin_in_other_methods": {"ωB97M-V": 2}, "next_configuration_eV": 0.59, "starts_tried": 17}, {"distance_Å": 0.125, "screening": 0.413, "electrons": "19 σ, 19 π, 6 δ", "spin": 4, "S²": 6.0, "highest_filled_level_eV": -4.34, "dipole_D": 0.47, "spin_in_other_methods": {"LDA": 2, "ωB97M-V": 2}, "next_configuration_eV": 0.49, "starts_tried": 18}, {"distance_Å": 0.15, "screening": 0.358, "electrons": "19 σ, 19 π, 6 δ", "spin": 4, "S²": 6.0, "highest_filled_level_eV": -4.36, "dipole_D": 0.48, "spin_in_other_methods": {"LDA": 2, "ωB97M-V": 2}, "next_configuration_eV": 0.35, "starts_tried": 25}, {"distance_Å": 0.2, "screening": 0.278, "electrons": "19 σ, 19 π, 6 δ", "spin": 4, "S²": 6.0, "highest_filled_level_eV": -4.44, "dipole_D": 0.52, "spin_in_other_methods": {"LDA": 2, "ωB97M-V": 2, "MP2": 2}, "next_configuration_eV": 0.19, "starts_tried": 27}, {"distance_Å": 0.25, "screening": 0.225, "electrons": "19 σ, 19 π, 6 δ", "spin": 4, "S²": 6.0, "highest_filled_level_eV": -4.49, "dipole_D": 0.57, "spin_in_other_methods": {"LDA": 2, "ωB97M-V": 2, "MP2": 2}, "next_configuration_eV": 0.13, "starts_tried": 25}, {"distance_Å": 0.3, "screening": 0.187, "electrons": "19 σ, 20 π, 5 δ", "spin": 2, "S²": 2.0, "highest_filled_level_eV": -4.24, "dipole_D": 0.42, "spin_in_other_methods": {"Hartree–Fock": 4}, "next_configuration_eV": 0.03, "starts_tried": 22}, {"distance_Å": 0.35, "screening": 0.154, "electrons": "19 σ, 20 π, 5 δ", "spin": 2, "S²": 2.0, "highest_filled_level_eV": -4.22, "dipole_D": 0.44, "next_configuration_eV": 0.55, "starts_tried": 21}, {"distance_Å": 0.4, "screening": 0.126, "electrons": "19 σ, 20 π, 5 δ", "spin": 2, "S²": 2.0, "highest_filled_level_eV": -3.89, "dipole_D": 0.51, "next_configuration_eV": 0.92, "starts_tried": 21}, {"distance_Å": 0.45, "screening": 0.103, "electrons": "19 σ, 20 π, 5 δ", "spin": 2, "S²": 2.0, "highest_filled_level_eV": -3.52, "dipole_D": 0.63, "spin_in_other_methods": {"LDA": 0, "ωB97M-V": 0, "MP2": 0, "CCSD(T)": 0}, "next_configuration_eV": 0.44, "starts_tried": 17}, {"distance_Å": 0.5, "screening": 0.0851, "electrons": "19 σ, 20 π, 5 δ", "spin": 2, "S²": 2.0, "highest_filled_level_eV": -3.23, "dipole_D": 0.76, "spin_in_other_methods": {"LDA": 0, "PBE0": 0, "ωB97M-V": 0, "Hartree–Fock": 0, "MP2": 0, "CCSD(T)": 0}, "next_configuration_eV": 0.02, "starts_tried": 17}, {"distance_Å": 0.6, "screening": 0.059, "electrons": "20 σ, 20 π, 4 δ", "spin": 0, "S²": 0.0, "highest_filled_level_eV": -4.79, "dipole_D": 2.09, "next_configuration_eV": 0.66, "starts_tried": 15}, {"distance_Å": 0.7, "screening": 0.0422, "electrons": "20 σ, 20 π, 4 δ", "spin": 0, "S²": 0.0, "highest_filled_level_eV": -4.93, "dipole_D": 2.53, "starts_tried": 14}, {"distance_Å": 0.8, "screening": 0.0307, "electrons": "20 σ, 20 π, 4 δ", "spin": 0, "S²": 0.0, "highest_filled_level_eV": -4.93, "dipole_D": 2.71, "next_configuration_eV": 0.98, "starts_tried": 15}, {"distance_Å": 0.9, "screening": 0.0223, "electrons": "20 σ, 20 π, 4 δ", "spin": 0, "S²": 0.0, "highest_filled_level_eV": -4.85, "dipole_D": 2.64, "next_configuration_eV": 0.77, "starts_tried": 15}, {"distance_Å": 1.0, "screening": 0.0161, "electrons": "20 σ, 20 π, 4 δ", "spin": 0, "S²": 0.0, "highest_filled_level_eV": -4.74, "dipole_D": 2.39, "next_configuration_eV": 0.52, "starts_tried": 15}, {"distance_Å": 1.1, "screening": 0.0115, "electrons": "20 σ, 20 π, 4 δ", "spin": 0, "S²": 0.0, "highest_filled_level_eV": -4.65, "dipole_D": 2.04, "next_configuration_eV": 0.29, "starts_tried": 18}, {"distance_Å": 1.2, "screening": 0.00836, "electrons": "20 σ, 20 π, 4 δ", "spin": 0, "S²": 0.0, "highest_filled_level_eV": -4.56, "dipole_D": 1.63, "next_configuration_eV": 0.1, "starts_tried": 18}, {"distance_Å": 1.3, "screening": 0.00618, "electrons": "19 σ, 20 π, 5 δ", "spin": 2, "S²": 2.01, "highest_filled_level_eV": -3.55, "dipole_D": 1.26, "spin_in_other_methods": {"LDA": 0, "PBE0": 0, "ωB97M-V": 0, "Hartree–Fock": 6, "MP2": 0, "CCSD(T)": 0}, "next_configuration_eV": 0.06, "starts_tried": 19}, {"distance_Å": 1.4, "screening": 0.00471, "electrons": "19 σ, 20 π, 5 δ", "spin": 2, "S²": 2.01, "highest_filled_level_eV": -3.46, "dipole_D": 0.97, "spin_in_other_methods": {"LDA": 0, "PBE0": 0, "ωB97M-V": 0, "Hartree–Fock": 6, "MP2": 0, "CCSD(T)": 0}, "next_configuration_eV": 0.06, "starts_tried": 29}, {"distance_Å": 1.5, "screening": 0.00332, "electrons": "20 σ, 18 π, 6 δ", "spin": 6, "S²": 12.0, "highest_filled_level_eV": -3.23, "dipole_D": -2.63, "spin_in_other_methods": {"LDA": 0, "ωB97M-V": 0, "MP2": 0, "CCSD(T)": 0}, "next_configuration_eV": 0.52, "starts_tried": 18}, {"distance_Å": 1.6, "screening": 0.00222, "electrons": "20 σ, 18 π, 6 δ", "spin": 6, "S²": 12.0, "highest_filled_level_eV": -3.38, "dipole_D": -2.13, "spin_in_other_methods": {"ωB97M-V": 0, "CCSD(T)": 0}, "next_configuration_eV": 0.72, "starts_tried": 19}, {"distance_Å": 1.8, "screening": 0.000711, "electrons": "20 σ, 18 π, 6 δ", "spin": 6, "S²": 12.0, "highest_filled_level_eV": -3.05, "dipole_D": -1.64, "spin_in_other_methods": {"ωB97M-V": 4, "CCSD(T)": 4}, "next_configuration_eV": 0.63, "starts_tried": 18}, {"distance_Å": 2.0, "screening": -0.000237, "electrons": "20 σ, 18 π, 6 δ", "spin": 6, "S²": 12.0, "highest_filled_level_eV": -2.84, "dipole_D": -1.63, "spin_in_other_methods": {"ωB97M-V": 4, "MP2": 4, "CCSD(T)": 4}, "next_configuration_eV": 0.48, "starts_tried": 18}, {"distance_Å": 2.2, "screening": -0.000819, "electrons": "20 σ, 18 π, 6 δ", "spin": 6, "S²": 12.0, "highest_filled_level_eV": -2.68, "dipole_D": -1.92, "spin_in_other_methods": {"LDA": 4, "ωB97M-V": 4, "CCSD(T)": 4}, "next_configuration_eV": 0.32, "starts_tried": 21}]}, "convergence_with_the_basis": [{"distance_Å": 0.2, "r²SCAN_eV": {"double_zeta": 2469.1, "triple_zeta": 2461.4, "quadruple_zeta": 2460.1}, "triple_over_quadruple_in_%": 0.1}, {"distance_Å": 0.5, "r²SCAN_eV": {"double_zeta": 302.1, "triple_zeta": 301.5, "quadruple_zeta": 301.4}, "triple_over_quadruple_in_%": 0.0}, {"distance_Å": 1.0, "r²SCAN_eV": {"double_zeta": 28.58, "triple_zeta": 28.45, "quadruple_zeta": 28.42}, "triple_over_quadruple_in_%": 0.1}, {"distance_Å": 1.6, "r²SCAN_eV": {"double_zeta": 2.529, "triple_zeta": 2.463, "quadruple_zeta": 2.458}, "triple_over_quadruple_in_%": 0.2}], "against_VASP": {"about": "How close VASP's PAW files can come. These are other runs than those above: r²SCAN without spin and with Fermi smearing of 0.3 eV, for the pair and its atoms, so that both codes treat spin and occupations alike. The values are free energies. VASP had its PBE-made files, a cubic box of 11 Å and the stated cutoff. Its error is against PySCF with all electrons, and includes those of its frozen cores, its overlapping spheres, its cutoff and its box, and that of PySCF's basis. The box's reached 3.5% in tests with Cs, at 3 eV. VASP's error is given as a percentage only where the all-electron repulsion is over 3 eV. A null is a run that didn't converge or finish, as VASP's may not where its spheres overlap far.", "values": [{"distance_Å": 0.6, "all_electrons_eV": 172.0, "VASP_eV": {"Li and Nb_pv at 400 eV": 64.17, "Li_sv and Nb_sv at 500 eV": 76.38, "Li_AE_GW and Nb_sv_GW at 900 eV": 196.1}, "error_in_%": {"Li and Nb_pv at 400 eV": -62.7, "Li_sv and Nb_sv at 500 eV": -55.6, "Li_AE_GW and Nb_sv_GW at 900 eV": 14.0}}, {"distance_Å": 0.7, "all_electrons_eV": 104.9, "VASP_eV": {"Li and Nb_pv at 400 eV": 39.25, "Li_sv and Nb_sv at 500 eV": -58.48, "Li_AE_GW and Nb_sv_GW at 900 eV": 116.0}, "error_in_%": {"Li and Nb_pv at 400 eV": -62.6, "Li_sv and Nb_sv at 500 eV": -155.8, "Li_AE_GW and Nb_sv_GW at 900 eV": 10.6}}, {"distance_Å": 0.8, "all_electrons_eV": 66.06, "VASP_eV": {"Li and Nb_pv at 400 eV": 24.7, "Li_sv and Nb_sv at 500 eV": -137.4, "Li_AE_GW and Nb_sv_GW at 900 eV": 69.7}, "error_in_%": {"Li and Nb_pv at 400 eV": -62.6, "Li_sv and Nb_sv at 500 eV": -308.0, "Li_AE_GW and Nb_sv_GW at 900 eV": 5.5}}, {"distance_Å": 0.9, "all_electrons_eV": 41.91, "VASP_eV": {"Li and Nb_pv at 400 eV": 16.5, "Li_sv and Nb_sv at 500 eV": -80.09, "Li_AE_GW and Nb_sv_GW at 900 eV": 43.11}, "error_in_%": {"Li and Nb_pv at 400 eV": -60.6, "Li_sv and Nb_sv at 500 eV": -291.1, "Li_AE_GW and Nb_sv_GW at 900 eV": 2.9}}, {"distance_Å": 1.0, "all_electrons_eV": 26.41, "VASP_eV": {"Li and Nb_pv at 400 eV": 11.78, "Li_sv and Nb_sv at 500 eV": -15.03, "Li_AE_GW and Nb_sv_GW at 900 eV": 26.86}, "error_in_%": {"Li and Nb_pv at 400 eV": -55.4, "Li_sv and Nb_sv at 500 eV": -156.9, "Li_AE_GW and Nb_sv_GW at 900 eV": 1.7}}, {"distance_Å": 1.1, "all_electrons_eV": 16.46, "VASP_eV": {"Li and Nb_pv at 400 eV": 8.739, "Li_sv and Nb_sv at 500 eV": 4.826, "Li_AE_GW and Nb_sv_GW at 900 eV": 16.62}, "error_in_%": {"Li and Nb_pv at 400 eV": -46.9, "Li_sv and Nb_sv at 500 eV": -70.7, "Li_AE_GW and Nb_sv_GW at 900 eV": 0.9}}, {"distance_Å": 1.2, "all_electrons_eV": 10.18, "VASP_eV": {"Li and Nb_pv at 400 eV": 6.516, "Li_sv and Nb_sv at 500 eV": 9.839, "Li_AE_GW and Nb_sv_GW at 900 eV": 10.26}, "error_in_%": {"Li and Nb_pv at 400 eV": -36.0, "Li_sv and Nb_sv at 500 eV": -3.3, "Li_AE_GW and Nb_sv_GW at 900 eV": 0.8}}, {"distance_Å": 1.3, "all_electrons_eV": 6.256, "VASP_eV": {"Li and Nb_pv at 400 eV": 4.764, "Li_sv and Nb_sv at 500 eV": 7.113, "Li_AE_GW and Nb_sv_GW at 900 eV": 6.336}, "error_in_%": {"Li and Nb_pv at 400 eV": -23.8, "Li_sv and Nb_sv at 500 eV": 13.7, "Li_AE_GW and Nb_sv_GW at 900 eV": 1.3}}, {"distance_Å": 1.4, "all_electrons_eV": 3.836, "VASP_eV": {"Li and Nb_pv at 400 eV": 3.369, "Li_sv and Nb_sv at 500 eV": 4.412, "Li_AE_GW and Nb_sv_GW at 900 eV": 3.911}, "error_in_%": {"Li and Nb_pv at 400 eV": -12.2, "Li_sv and Nb_sv at 500 eV": 15.0, "Li_AE_GW and Nb_sv_GW at 900 eV": 2.0}}, {"distance_Å": 1.5, "all_electrons_eV": 2.339, "VASP_eV": {"Li and Nb_pv at 400 eV": 2.28, "Li_sv and Nb_sv at 500 eV": 2.597, "Li_AE_GW and Nb_sv_GW at 900 eV": 2.401}}, {"distance_Å": 1.6, "all_electrons_eV": 1.388, "VASP_eV": {"Li and Nb_pv at 400 eV": 1.449, "Li_sv and Nb_sv at 500 eV": 1.468, "Li_AE_GW and Nb_sv_GW at 900 eV": 1.436}}, {"distance_Å": 1.8, "all_electrons_eV": 0.249, "VASP_eV": {"Li and Nb_pv at 400 eV": 0.304, "Li_sv and Nb_sv at 500 eV": 0.235, "Li_AE_GW and Nb_sv_GW at 900 eV": 0.277}}]}, "notes_on_the_results": {"doubts": ["At 2.2 Å a coupled-cluster amplitude is over 0.25, so one determinant describes the pair poorly, and MP2 and CCSD(T) are less sure there."]}, "run_times": ["a free atom's levels in PySCF, in r²SCAN and then Hartree–Fock, to choose its frozen core, 2 runs (1 atoms): 3 to 13 s each on 16 vCPUs (AMD EPYC).", "all-electron runs of a free atom in PySCF: a search of its configurations in r²SCAN, and then LDA, PBE0, ωB97M-V, Hartree–Fock, MP2 and CCSD(T), 2 runs (1 atoms): 7 to 659 s each on 16 vCPUs (AMD EPYC).", "all-electron runs of the pair at each distance in PySCF: a search of its configurations in r²SCAN, and then LDA, PBE0, ωB97M-V, Hartree–Fock, MP2 and CCSD(T) (2 atoms): 5,725 s on 16 vCPUs (AMD EPYC).", "a search of the pair's configurations, in all-electron Hartree–Fock in PySCF (2 atoms): 485 s on 16 vCPUs (AMD EPYC).", "all-electron runs of a free atom in PySCF, from each high-spin filling of its s and d orbitals: r²SCAN, LDA, PBE0, ωB97M-V, Hartree–Fock, MP2 and CCSD(T) (1 atoms): 623 s on 16 vCPUs (AMD EPYC).", "all-electron r²SCAN single points without spin in PySCF, of the pair and its atoms (2 atoms): 54 s on 16 vCPUs (AMD EPYC)."]}